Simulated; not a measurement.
{"material": "amorphous SiO₂/largely crystalline HfO₂ with an oxide layer of 75% Tm and 25% In", "family": "dipole layers between amorphous silica and largely crystalline hafnia", "design": {"dopant": "Tm", "codopant": "In", "share": 25}, "added_cations_1e14_per_cm2": {"In": 1.81, "Tm": 5.44}, "method": "Learned potentials made this structure. NEP89 quenched the two films, and PET-MAD relaxed them, and then, with every mass set to 25 u, melted the middle of the stack at 5000 K, held it at 3200 K for 4.5 ps, cooled it to 1400 K in 9 ps and then to 100 K, and relaxed it. r²SCAN in our DFT code at 500 eV (PAW, Γ point, dipole correction) then relaxed it for up to 12 steps, towards 0.12 eV/Å. Atoms tagged 0 stayed where the potentials put them, and those tagged 2 moved as one body. The undoped stacks' and crystalline oxides' values were calculated beforehand in our DFT code, with the same PAW files. A threshold shift is the vacuum step of a blank, which is the same stack with a layer of HfO₂, less this stack's. The learned potential is poor for open 4f shells, so it melted Lu in place of Tm, and only the DFT relaxation tells the two apart. There Tm is trivalent, with its 4f electrons held in the core, so their levels are left out of the gap.", "check_against_measurements": "This method missed its check: for six elements, differences between mean shifts were 0.32 V off, where 0.25 was allowed and predicting no change gives 0.44. That supports a large change's direction, and not its size. The other quantities are unchecked. No measured shift was compared for In. No measured shift was compared for Tm.", "limits": "There is no silicon channel, gate metal or fixed charge, and the layer was put at the interface by hand. The potentials have no explicit long-range electrostatics. PET-MAD's energies favour large dipoles more than r²SCAN's do, so it probably exaggerates differences between layers. The slab's free faces can set its gap. The melt's height is fixed by an assumed volume for each oxide, which the added thickness mostly repeats.", "note": "This is one small glass. Its step scatters from glass to glass by 0.6 to 1.2 V, depending on the layer, so only the mean of many is a prediction. A state's shares are as our DFT code divides it among the atoms, and another division would give other shares.", "caution": "Some of these results are doubtful; see the notes after them.", "zero_of_the_shifts": "The blank only adds HfO₂ to HfO₂, which should shift nothing, yet its vacuum step lies 0.26 ± 0.05 V from that of the stack with no layer, for an unknown cause. So the zero of these shifts is unsure by about that much, and those from the blank were mostly more negative than the measured ones. This layer's mean shift is negative from the blank and positive from the stack with no layer, so the calculation doesn't show which way it moves a threshold.", "threshold_shift_of_all_cells_V": {"mean": -0.171, "standard_error": 0.075, "cells": 128, "mean_from_the_stack_with_no_layer": 0.094}, "r2SCAN": {"vacuum_step_hafnia_less_silica_eV": -1.56, "slab_gap_eV": 3.499, "highest_filled_state_shares": {"O": 0.95, "Si": 0.02, "Hf": 0.01, "Tm": 0.02, "In": 0.0}, "lowest_empty_state_shares": {"O": 0.48, "Si": 0.0, "Hf": 0.26, "Tm": 0.01, "In": 0.26}, "threshold_shift_V": 0.533, "largest_force_left_eV_per_angstrom": 0.097, "dopants": {"In": {"effective_coordination_number": 4.47, "oxygen_bond_angstrom": 2.106, "share_of_its_oxygens_on_Si": 0.22, "share_of_its_oxygens_on_Hf": 0.78}, "Tm": {"effective_coordination_number": 5.08, "oxygen_bond_angstrom": 2.2, "share_of_its_oxygens_on_Si": 0.61, "share_of_its_oxygens_on_Hf": 0.48}}, "Si_O_Si_bridges": 40, "oxygens_on_one_Si": 16, "O_O_bonds": 0}, "structure_from_the_learned_potentials": {"cell_angstrom": [10.5, 10.5, 29.0], "elements": "O Si O Si O O O O O O Si O Si O O O O Si O Si O O O Si O O Si O O O O Si Si Si O O Si O Si O O O O O O O Si Si Si O Si O Si Si O Si O O O O Si O Si Si O O O O O O Si O O Hf O O O O O O O Hf O O Hf O O Hf Hf Hf Hf O O O O O Hf O O O O O Hf O Hf Hf Hf O Hf O Hf Hf O O O Hf O Hf Hf O O O O Hf O O O O O O Hf O O Hf O O Hf O O Hf Hf O O O Tm O O Tm O O In O O Tm O Tm In O O Tm O O O Tm", "tags": "10001100010110110101101110011001111100011100111000100111100001000000010011211212221112221112221121211221212112211211211221221222211222112112221111111111111111111111", "positions_angstrom": [[1.573, 3.33, 10.095], [8.499, 0.38, 6.426], [6.005, 5.307, 8.018], [9.253, 5.872, 6.961], [6.571, 1.492, 12.483], [6.62, 3.562, 10.215], [2.183, 1.842, 8.207], [8.112, 10.235, 7.869], [0.698, 2.908, 6.287], [6.332, 8.998, 9.35], [9.8, 2.844, 7.134], [3.585, 2.788, 11.83], [1.006, 1.968, 9.354], [5.594, 0.103, 7.4], [9.328, 3.114, 14.335], [6.882, 5.288, 15.231], [1.512, 9.627, 7.876], [6.673, 8.458, 10.83], [10.091, 1.973, 8.47], [9.065, 6.721, 9.841], [5.262, 7.728, 11.222], [7.318, 10.379, 5.414], [6.559, 1.04, 9.634], [3.023, 3.845, 10.705], [6.976, 9.494, 12.051], [7.854, 5.862, 6.129], [1.434, 7.113, 6.112], [4.215, 3.954, 9.572], [2.902, 8.287, 9.822], [1.994, 0.681, 5.846], [9.397, 4.352, 7.5], [0.282, 0.702, 12.05], [6.095, 4.904, 13.836], [10.1, 3.386, 12.961], [9.162, 0.45, 12.219], [2.935, 7.921, 12.363], [5.011, 2.874, 6.211], [5.503, 6.865, 5.911], [4.252, 7.87, 5.919], [8.061, 7.681, 10.672], [1.062, 10.094, 12.929], [6.949, 4.879, 12.473], [9.069, 6.907, 8.225], [4.816, 9.271, 5.203], [0.043, 6.8, 10.379], [4.144, 10.139, 11.297], [7.753, 4.28, 11.179], [2.5, 8.381, 8.267], [2.096, 2.129, 6.602], [8.59, 2.023, 6.404], [3.832, 8.574, 11.143], [5.71, 4.23, 5.63], [5.738, 3.947, 8.895], [0.575, 9.036, 14.112], [8.365, 5.293, 10.127], [7.655, 0.28, 12.752], [0.09, 7.714, 13.389], [1.685, 7.072, 7.731], [0.053, 6.23, 5.993], [9.991, 10.393, 6.12], [1.025, 9.971, 6.346], [0.67, 4.629, 13.154], [6.66, 10.376, 8.582], [6.28, 5.552, 6.417], [3.852, 8.416, 7.386], [5.303, 1.534, 5.329], [3.381, 3.003, 6.177], [5.571, 2.79, 7.756], [1.128, 8.597, 5.517], [9.009, 3.441, 11.734], [5.718, 0.02, 5.777], [2.946, 6.941, 5.426], [1.099, 8.126, 20.046], [6.37, 9.477, 19.501], [6.392, 9.246, 21.977], [6.466, 6.063, 17.64], [4.377, 10.022, 14.73], [6.39, 3.999, 21.978], [1.12, 0.233, 20.084], [8.142, 3.673, 23.789], [8.142, 8.925, 23.79], [4.64, 5.114, 22.272], [4.733, 0.066, 20.166], [9.873, 2.612, 19.249], [9.937, 4.522, 18.986], [9.891, 9.248, 21.974], [1.148, 1.231, 23.737], [8.14, 10.362, 22.264], [4.95, 5.944, 16.222], [2.942, 0.706, 19.465], [8.45, 6.045, 16.515], [9.894, 1.273, 21.783], [4.642, 1.231, 23.736], [2.888, 4.0, 21.979], [4.938, 6.064, 13.976], [1.137, 5.012, 20.146], [4.642, 10.361, 22.265], [4.454, 7.878, 16.281], [1.139, 3.671, 23.797], [2.83, 5.913, 15.241], [9.975, 9.806, 15.011], [6.391, 6.524, 21.787], [2.89, 7.777, 23.369], [7.688, 7.888, 19.606], [2.89, 2.524, 23.364], [8.397, 9.861, 16.109], [9.891, 2.527, 23.365], [2.244, 3.006, 15.202], [2.842, 4.631, 19.115], [1.137, 8.924, 23.791], [1.141, 5.112, 22.271], [9.765, 0.764, 19.503], [4.91, 1.56, 16.37], [2.894, 1.277, 21.777], [4.143, 4.444, 17.28], [2.978, 7.783, 19.816], [4.637, 3.671, 23.792], [6.399, 6.218, 19.636], [4.287, 9.953, 16.774], [9.894, 3.996, 21.978], [8.134, 1.234, 23.734], [9.298, 0.07, 17.712], [1.147, 6.484, 23.741], [1.14, 10.364, 22.264], [8.057, 10.449, 20.17], [2.896, 6.527, 21.784], [2.89, 9.252, 21.982], [9.891, 6.523, 21.787], [8.143, 6.483, 23.742], [9.013, 4.191, 17.22], [3.292, 2.637, 16.826], [6.389, 1.274, 21.778], [4.642, 8.921, 23.79], [6.392, 7.775, 23.369], [2.712, 0.782, 17.382], [8.223, 5.218, 20.053], [9.891, 7.779, 23.366], [2.744, 6.538, 18.313], [4.603, 5.221, 20.091], [6.389, 2.526, 23.362], [8.143, 5.113, 22.269], [4.641, 6.481, 23.746], [3.246, 9.292, 18.539], [9.916, 6.525, 18.108], [3.006, 4.297, 13.639], [3.192, 2.649, 19.012], [0.775, 0.8, 10.481], [1.389, 6.797, 16.553], [0.612, 2.152, 12.649], [1.336, 4.24, 17.64], [3.639, 8.018, 14.288], [5.138, 7.858, 19.752], [5.182, 3.554, 14.107], [0.155, 3.81, 15.784], [1.764, 8.585, 15.205], [1.123, 6.544, 12.043], [9.688, 7.571, 19.91], [10.226, 5.875, 15.594], [2.816, 5.186, 11.58], [5.488, 1.343, 14.379], [7.414, 0.22, 14.419], [6.164, 9.899, 17.558], [8.122, 7.986, 16.241], [5.09, 1.438, 10.966]]}, "structure_after_r2SCAN": {"cell_angstrom": [10.5, 10.5, 29.0], "elements": "O Si O Si O O O O O O Si O Si O O O O Si O Si O O O Si O O Si O O O O Si Si Si O O Si O Si O O O O O O O Si Si Si O Si O Si Si O Si O O O O Si O Si Si O O O O O O Si O O Hf O O O O O O O Hf O O Hf O O Hf Hf Hf Hf O O O O O Hf O O O O O Hf O Hf Hf Hf O Hf O Hf Hf O O O Hf O Hf Hf O O O O Hf O O O O O O Hf O O Hf O O Hf O O Hf Hf O O O Tm O O Tm O O In O O Tm O Tm In O O Tm O O O Tm", "tags": "10001100010110110101101110011001111100011100111000100111100001000000010011211212221112221112221121211221212112211211211221221222211222112112221111111111111111111111", "positions_angstrom": [[1.588, 3.326, 10.101], [8.499, 0.38, 6.426], [6.005, 5.307, 8.018], [9.253, 5.872, 6.961], [6.508, 1.553, 12.287], [6.658, 3.615, 10.187], [2.183, 1.842, 8.207], [8.112, 10.235, 7.869], [0.698, 2.908, 6.287], [6.307, 9.004, 9.339], [9.8, 2.844, 7.134], [3.613, 2.903, 11.923], [1.003, 1.979, 9.342], [5.594, 0.103, 7.4], [9.406, 3.161, 14.403], [6.978, 5.566, 15.115], [1.512, 9.627, 7.876], [6.634, 8.473, 10.824], [10.091, 1.973, 8.47], [9.062, 6.749, 9.837], [5.211, 7.788, 11.239], [7.318, 10.379, 5.414], [6.594, 1.056, 9.613], [2.998, 3.878, 10.744], [6.994, 9.522, 12.012], [7.854, 5.862, 6.129], [1.434, 7.113, 6.112], [4.224, 3.865, 9.613], [2.895, 8.3, 9.817], [1.994, 0.681, 5.846], [9.397, 4.352, 7.5], [0.245, 0.785, 12.01], [6.176, 5.075, 13.778], [10.099, 3.431, 12.987], [9.12, 0.557, 12.151], [2.877, 8.023, 12.353], [5.011, 2.874, 6.211], [5.503, 6.865, 5.911], [4.252, 7.87, 5.919], [7.955, 7.599, 10.654], [1.042, 10.208, 12.899], [6.982, 5.033, 12.389], [9.069, 6.907, 8.225], [4.816, 9.271, 5.203], [0.021, 6.978, 10.391], [4.111, 10.211, 11.233], [7.788, 4.323, 11.155], [2.5, 8.381, 8.267], [2.096, 2.129, 6.602], [8.59, 2.023, 6.404], [3.797, 8.638, 11.134], [5.71, 4.23, 5.63], [5.738, 3.947, 8.895], [0.436, 9.223, 14.078], [8.526, 5.251, 10.109], [7.6, 0.372, 12.654], [-0.046, 7.908, 13.337], [1.685, 7.072, 7.731], [0.053, 6.23, 5.993], [9.991, 10.393, 6.12], [1.025, 9.971, 6.346], [0.623, 4.718, 13.201], [6.66, 10.376, 8.582], [6.28, 5.552, 6.417], [3.852, 8.416, 7.386], [5.303, 1.534, 5.329], [3.381, 3.003, 6.177], [5.571, 2.79, 7.756], [1.128, 8.597, 5.517], [8.968, 3.455, 11.806], [5.718, 0.02, 5.777], [2.946, 6.941, 5.426], [1.211, 8.448, 19.888], [6.484, 9.844, 19.392], [6.491, 9.621, 21.839], [6.518, 6.38, 17.521], [4.198, 10.277, 14.654], [6.488, 4.374, 21.84], [1.213, 0.568, 19.951], [8.241, 4.048, 23.651], [8.24, 9.3, 23.652], [4.738, 5.488, 22.134], [4.837, 0.443, 20.022], [10.106, 2.938, 19.035], [10.017, 4.874, 18.863], [9.989, 9.622, 21.835], [1.247, 1.606, 23.598], [8.239, 10.737, 22.125], [5.02, 6.276, 16.103], [3.032, 1.046, 19.337], [8.493, 6.345, 16.377], [9.992, 1.648, 21.644], [4.741, 1.606, 23.598], [2.987, 4.375, 21.841], [4.955, 6.166, 13.9], [1.247, 5.366, 20.023], [4.741, 10.736, 22.126], [4.548, 8.195, 16.167], [1.238, 4.046, 23.658], [2.829, 6.266, 15.148], [9.841, 10.085, 14.883], [6.49, 6.898, 21.649], [2.989, 8.152, 23.23], [7.784, 8.246, 19.474], [2.989, 2.899, 23.226], [8.306, 10.164, 16.051], [9.99, 2.902, 23.226], [2.393, 3.308, 15.156], [2.928, 4.97, 18.968], [1.235, 9.299, 23.652], [1.24, 5.487, 22.133], [9.872, 1.107, 19.34], [5.062, 1.756, 16.203], [2.992, 1.652, 21.638], [4.227, 4.759, 17.131], [3.102, 8.11, 19.705], [4.735, 4.046, 23.654], [6.488, 6.58, 19.503], [4.375, 10.243, 16.685], [9.993, 4.371, 21.839], [8.232, 1.609, 23.596], [9.359, 0.32, 17.614], [1.246, 6.859, 23.602], [1.238, 10.738, 22.125], [8.153, 10.836, 20.045], [2.994, 6.902, 21.646], [2.988, 9.626, 21.844], [9.989, 6.898, 21.648], [8.241, 6.858, 23.604], [9.082, 4.53, 17.128], [3.529, 2.9, 16.694], [6.488, 1.649, 21.64], [4.741, 9.296, 23.652], [6.49, 8.15, 23.23], [2.821, 1.106, 17.258], [8.298, 5.566, 19.931], [9.99, 8.154, 23.228], [2.928, 6.882, 18.196], [4.689, 5.582, 19.957], [6.488, 2.901, 23.224], [8.242, 5.488, 22.131], [4.74, 6.855, 23.608], [3.347, 9.637, 18.438], [9.973, 6.874, 17.998], [3.175, 4.594, 13.607], [3.273, 2.986, 18.836], [0.775, 0.816, 10.457], [1.356, 7.05, 16.601], [0.609, 2.236, 12.591], [1.36, 4.777, 17.515], [3.448, 8.303, 14.294], [5.246, 8.232, 19.654], [5.282, 3.727, 14.071], [0.274, 4.141, 15.651], [1.593, 8.812, 15.205], [1.042, 6.663, 12.09], [9.782, 7.962, 19.772], [10.25, 6.186, 15.471], [2.761, 5.269, 11.518], [5.347, 1.513, 14.112], [7.282, 0.384, 14.305], [6.295, 10.199, 17.433], [8.136, 8.286, 16.177], [4.996, 1.534, 10.76]]}, "notes_on_the_results": {"known_limit": "Where our DFT code holds a lanthanide's 4f shell in the core, it uses pslibrary's PAW files with an added f projector. That projector was set by agreement with VASP, so a repeat in VASP isn't wholly independent. "}, "run_times": ["melt and quench of 2 cells with the learned potential PET-MAD, 64 runs (164 atoms): 2,062 to 6,628 s each on 4 vCPUs (AMD EPYC, Intel Xeon).", "r²SCAN relaxation in our DFT code, 128 runs (164 atoms): 166 to 1,168 s each on 16 vCPUs (AMD EPYC, Intel Xeon).", "HSE06 single point in our DFT code, 4 runs (164 atoms): 522 to 1,091 s each on 16 vCPUs (AMD EPYC, Intel Xeon)."]}